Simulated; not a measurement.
{"formula": "Sb2O5", "space_group": "C2/c", "property": "surface energy and band edges", "of": {"face": "(1 0 0)", "termination": "O, with Sb at 0.80 Å beneath it as cut"}, "method": {"name": "r²SCAN on a slab, with HSE06 for the band edges that are marked so", "program": "dft", "known_error": "In our tests on ten faces, ionisation energies were on average 0.4 eV off in HSE06 and 0.8 in r²SCAN, and up to 1.1 and 1.7 too low (MgO), and seven faces' affinities 0.3 and 0.4 eV off on average, and up to 0.9 and 1.2; the surface energy is untested."}, "notes": ["The band edges are the crystal's own, and leave out the face's states in the gap.", "The cut breaks 15.3 Sb–O (2.11 Å) bonds per nm², for the two new faces together.", "The slab is bare and stoichiometric. A learned potential (PET-OMat) chose its cut and starting positions, from which r²SCAN relaxed it, with its middle held. A reconstruction may have been missed.", "The values leave out spin–orbit coupling.", "The remaining notes are on the crystal's structure and ground state.", "The gap in r²SCAN is typically 20 to 30% too narrow, by our tests."], "structure": {"cell": {"a": 12.697, "b": 4.807, "c": 5.447, "beta": 103.74}, "sites": [["Sb", "8f", 0.1381, 0.241, 0.2805], ["O", "4e", 0, 0.4191, 0.25], ["O", "8f", 0.1029, 0.0848, 0.951], ["O", "8f", 0.2026, 0.4209, 0.6234]], "relaxed_in": "r²SCAN", "starting_structure": "a measured one from the Crystallography Open Database", "slab": {"atoms": 42, "thickness_A": 18.5, "surface_cell": {"a": 4.81, "b": 5.45, "gamma": 90.0}}}, "values": {"surface_energy_J_per_m2": 0.98, "ionisation_energy_eV": 8.06, "electron_affinity_eV": 6.7, "ionisation_energy_hse06_eV": 8.94, "electron_affinity_hse06_eV": 6.6, "gap_at_face_eV": 0.79, "filled_surface_states_above_valence_top_eV": 0.57, "tensile_surface_stress_averaged_over_directions_N_per_m": 1.8, "outer_atoms_move_out_from_slab_middle_A": {"O": 0.08}}, "ground_state": {"method": "r²SCAN", "program": "dft", "energy_above_hull_meV_per_atom": 0, "magnetic_order": "none"}, "run_times": {"this_property": ["The learned potential PET-OMat, first guess at the structure, which DFT may not use (14 atoms): 10 s on 4 vCPUs (AMD EPYC).", "The learned potential PET-OMat, screening and relaxations of candidate slabs, 3 runs (at most 128 atoms): from 1.8 min (1 face) to 6.0 min (17 faces) on 16 vCPUs (Intel Xeon), summing to 10 min.", "r²SCAN relaxation in a fixed cell, 6 runs (cell with vacuum): from 9 s (28 atoms, 12 k-points, 5 steps) to 41 s (70 atoms, 15 k-points, 6 steps) on 16 vCPUs (AMD EPYC), summing to 2.3 min.", "r²SCAN single point, 6 runs: from 10 s (28 atoms, 9 k-points, cell with vacuum) to 26 s (28 atoms, 20 k-points, cell with vacuum) on 4 vCPUs (AMD EPYC), summing to 1.7 min.", "r²SCAN single point, 6 runs (cell with vacuum): from 11 s (42 atoms, 12 k-points) to 44 s (70 atoms, 24 k-points) on 16 vCPUs (AMD EPYC), summing to 2.2 min.", "r²SCAN single point with band energies, 3 runs (cell with vacuum): from 27 s (42 atoms, 20 k-points, bands at 28 k-points) to 2.0 min (70 atoms, 24 k-points, bands at 29 k-points) on 16 vCPUs (AMD EPYC), summing to 3.2 min.", "r²SCAN single point with band energies, 2 runs (14 atoms, bands at 1 k-point): 8 s (48 k-points) and 9 s (100 k-points) on 4 vCPUs (AMD EPYC).", "HSE06 single point with band energies (14 atoms, 100 k-points, bands at 3 k-points): 30 s on 16 vCPUs (AMD EPYC).", "HSE06 single point, 3 runs (cell with vacuum): from 1.7 min (28 atoms, 9 k-points) to 24 min (42 atoms, 12 k-points) on 16 vCPUs (AMD EPYC), summing to 30 min.", "Together these used 13 vCPU-hours.", "These runs were for 3 cuts of its faces together."]}}